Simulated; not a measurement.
{"material": "amorphous Zr₀.₉Sn₀.₁O₂ on 4H-SiC", "family": "amorphous insulators on GaN and silicon carbide", "design": {"channel": "4H-SiC", "host": "Zr", "guest": "Sn", "share": 0.1, "nitrogen": 0}, "what": "one cell of amorphous Zr₀.₉Sn₀.₁O₂", "formula": "Sn3Zr30O66", "method": "Quenched from the melt with the learned potential PET-MAD, which also gave the vibrations, and relaxed with its cell in r²SCAN (our DFT code). The gap with vibrations is from one snapshot, so its difference from the gap at rest is noisy. A gap is at Γ. It passes over one filled level for every 20 anions, and up to as many empty ones that are spread over fewer than ten atoms. The optical permittivity is from r²SCAN in VASP.", "check_against_measurements": {"summary": "Barriers for holes were compared with 18 photoemission values from three groups, mostly of simple oxides on GaN. A change of insulator within one group's values was 0.63 eV off, against 1.03 eV for predicting no change, but among the metal oxides alone it was hardly better than predicting no change. Barriers for electrons failed the same check (1.6 eV off, no better than no change), and oxynitrides, the interface's own dipole and the other properties are unchecked.", "properties": {"barrier for holes": {"bar": "missed, with an error in a change of 0.63 eV, where 0.5 was allowed and predicting no change gives 1.03", "least_change_taken_as_resolved": "0.65 eV"}}, "failed": {"barrier for electrons": "an error in a change of 1.63 eV, against a bar of 0.50 and 1.60 for predicting no change"}}, "known_limit": "Against 12 measured cases on GaN and SiC, ten of this method's conduction edges were within about 0.8 eV, as often high as low. MgO's was about 3 eV too low, and that of an oxide of Al and Ti 1.5 eV too high. So a change in the barrier for electrons between insulators was no better than predicting none.", "caveats": ["By our own rule, a cell is partly crystallised if its cations' strongest Bragg peak is over half a perfect crystal's. Glassy ones have 0.15 to 0.4 of it, and some lie between.", "The hybrid's gaps of these glasses can miss those of real films by about 2 eV either way. Silica's is 9.9 eV against a measured 8.9 (Afanas'ev and Stesmans, 2000), and MgO's barriers on GaN are 2.3 eV for holes and 0.1 for electrons, against a measured 1.2 and 2.8 (Supardan and colleagues, 2019)."], "quench_ps": 13.8, "partly_crystallised": false, "density_g_cm3": 5.394, "optical_permittivity_zz": 4.465, "gap_ev": {"r2scan": 3.894, "hse06": 4.962, "dielectric_dependent_pbe0": 5.468, "dielectric_dependent_pbe0_with_vibrations": 5.143}, "cations": {"Sn": {"anions_around": 5.333, "median_bond_angstrom": 2.054}, "Zr": {"anions_around": 6.333, "median_bond_angstrom": 2.118}}, "largest_force_left_ev_angstrom": 0.028, "structure_from_learned_potential": {"lattice_angstrom": [[10.85, 0.0, 0.0], [0.0, 10.85, 0.0], [0.0, 0.0, 10.85]], "sites_fractional": [["O", 0.3421, 0.9274, 0.0555], ["Zr", 0.2676, 0.7702, 0.8309], ["O", 0.3625, 0.423, 0.2589], ["O", 0.5275, 0.2924, 0.3627], ["Zr", 0.7851, 0.4225, 0.899], ["Zr", 0.6212, 0.8667, 0.848], ["O", 0.9143, 0.5373, 0.4011], ["Zr", 0.2895, 0.4467, 0.0806], ["O", 0.794, 0.6436, 0.5675], ["O", 0.1061, 0.9895, 0.1591], ["Zr", 0.593, 0.955, 0.5812], ["O", 0.2968, 0.5733, 0.8598], ["O", 0.181, 0.4505, 0.4595], ["O", 0.2987, 0.6922, 0.6398], ["O", 0.7707, 0.7478, 0.2588], ["Zr", 0.8783, 0.7503, 0.4354], ["Zr", 0.3125, 0.7995, 0.472], ["Zr", 0.8396, 0.1464, 0.4747], ["O", 0.1726, 0.1668, 0.3746], ["Zr", 0.7194, 0.1688, 0.1883], ["O", 0.6559, 0.8483, 0.0381], ["O", 0.5401, 0.0269, 0.9259], ["O", 0.403, 0.6037, 0.0943], ["Sn", 0.6152, 0.8194, 0.3289], ["O", 0.5582, 0.657, 0.4229], ["O", 0.9456, 0.7983, 0.0401], ["O", 0.359, 0.2145, 0.5134], ["O", 0.0792, 0.1429, 0.9917], ["O", 0.6455, 0.0071, 0.2489], ["O", 0.1454, 0.1277, 0.6476], ["O", 0.7288, 0.8738, 0.4679], ["O", 0.4366, 0.3906, 0.9721], ["Zr", 0.3059, 0.7575, 0.1707], ["O", 0.4585, 0.7619, 0.8804], ["O", 0.7738, 0.7596, 0.8546], ["O", 0.9529, 0.812, 0.6101], ["O", 0.9883, 0.5198, 0.6614], ["O", 0.0462, 0.7393, 0.3633], ["O", 0.4273, 0.9797, 0.6641], ["Zr", 0.1152, 0.9904, 0.3513], ["Zr", 0.7803, 0.7061, 0.0528], ["Zr", 0.4894, 0.5805, 0.931], ["Sn", 0.5168, 0.487, 0.3503], ["O", 0.9129, 0.0751, 0.628], ["O", 0.9219, 0.2943, 0.8665], ["O", 0.6862, 0.2624, 0.8677], ["Zr", 0.8365, 0.4521, 0.2457], ["O", 0.6689, 0.5587, 0.9849], ["Zr", 0.3214, 0.1186, 0.7103], ["Zr", 0.2475, 0.0905, 0.0625], ["O", 0.9114, 0.5883, 0.1406], ["O", 0.448, 0.4705, 0.5346], ["O", 0.2633, 0.8844, 0.306], ["O", 0.4863, 0.809, 0.2007], ["O", 0.6581, 0.4921, 0.2364], ["O", 0.0293, 0.395, 0.2282], ["O", 0.6454, 0.1184, 0.4994], ["Zr", 0.8244, 0.1497, 0.7786], ["Zr", 0.1055, 0.5579, 0.3338], ["O", 0.3279, 0.1536, 0.9001], ["O", 0.2912, 0.6602, 0.3547], ["O", 0.4852, 0.2299, 0.7211], ["Sn", 0.3245, 0.5092, 0.6797], ["O", 0.1184, 0.4465, 0.9868], ["O", 0.8296, 0.3404, 0.0864], ["O", 0.5047, 0.5275, 0.7487], ["O", 0.5958, 0.78, 0.6709], ["Zr", 0.0539, 0.9568, 0.6814], ["Zr", 0.9076, 0.6686, 0.7375], ["O", 0.3818, 0.099, 0.2057], ["O", 0.2021, 0.7607, 0.0071], ["O", 0.6685, 0.44, 0.502], ["O", 0.7994, 0.2653, 0.3263], ["O", 0.4773, 0.8865, 0.444], ["Zr", 0.5106, 0.222, 0.9127], ["O", 0.1695, 0.9151, 0.5222], ["Zr", 0.153, 0.285, 0.5361], ["O", 0.9344, 0.013, 0.3823], ["Zr", 0.8561, 0.4385, 0.5709], ["O", 0.2125, 0.9437, 0.7865], ["O", 0.7653, 0.2651, 0.631], ["O", 0.0748, 0.7221, 0.8172], ["O", 0.5697, 0.1888, 0.0925], ["O", 0.9668, 0.2917, 0.5091], ["Zr", 0.5165, 0.9788, 0.1057], ["Zr", 0.3482, 0.2377, 0.3174], ["Zr", 0.0575, 0.6368, 0.0056], ["Zr", 0.6098, 0.6002, 0.6079], ["O", 0.6921, 0.0087, 0.7406], ["Zr", 0.971, 0.9823, 0.024], ["O", 0.2306, 0.2711, 0.133], ["O", 0.9065, 0.5714, 0.9113], ["O", 0.7512, 0.5031, 0.733], ["O", 0.9446, 0.0014, 0.8413], ["O", 0.8357, 0.0834, 0.0779], ["Zr", 0.5597, 0.2824, 0.5524], ["O", 0.2409, 0.3496, 0.6914], ["Zr", 0.0222, 0.3086, 0.0547], ["O", 0.1749, 0.5959, 0.1602]]}, "structure_after_r2scan": {"lattice_angstrom": [[11.101, -0.002, 0.048], [-0.002, 10.492, -0.063], [0.048, -0.063, 10.966]], "sites_fractional": [["O", 0.3457, 0.927, 0.0595], ["Zr", 0.2722, 0.7728, 0.835], ["O", 0.3703, 0.4318, 0.2432], ["O", 0.5103, 0.2936, 0.3611], ["Zr", 0.7851, 0.4225, 0.8964], ["Zr", 0.6225, 0.8665, 0.8506], ["O", 0.922, 0.5413, 0.3982], ["Zr", 0.2891, 0.4505, 0.0698], ["O", 0.7923, 0.6446, 0.5612], ["O", 0.1122, 0.9833, 0.1589], ["Zr", 0.5889, 0.9565, 0.5868], ["O", 0.3021, 0.5672, 0.8671], ["O", 0.1936, 0.4132, 0.4149], ["O", 0.3016, 0.6934, 0.6486], ["O", 0.7677, 0.7481, 0.2587], ["Zr", 0.8798, 0.7649, 0.4329], ["Zr", 0.3174, 0.8, 0.4772], ["Zr", 0.8369, 0.1364, 0.4773], ["O", 0.1674, 0.1495, 0.3803], ["Zr", 0.7245, 0.1763, 0.183], ["O", 0.6486, 0.8456, 0.0398], ["O", 0.5349, 0.0247, 0.9274], ["O", 0.4001, 0.613, 0.0891], ["Sn", 0.6156, 0.8245, 0.3291], ["O", 0.5604, 0.6561, 0.4224], ["O", 0.9448, 0.7996, 0.0414], ["O", 0.3522, 0.2146, 0.5139], ["O", 0.087, 0.1443, 0.9914], ["O", 0.6471, 0.011, 0.2482], ["O", 0.1435, 0.1253, 0.6517], ["O", 0.7241, 0.8813, 0.4697], ["O", 0.4422, 0.3922, 0.974], ["Zr", 0.3043, 0.7642, 0.1698], ["O", 0.4578, 0.7642, 0.8779], ["O", 0.7775, 0.7654, 0.8575], ["O", 0.955, 0.8062, 0.6066], ["O", 0.9856, 0.5145, 0.656], ["O", 0.0438, 0.7532, 0.3517], ["O", 0.4243, 0.9856, 0.6635], ["Zr", 0.1086, 0.9673, 0.3501], ["Zr", 0.7809, 0.7105, 0.0528], ["Zr", 0.4961, 0.5823, 0.9348], ["Sn", 0.5144, 0.4887, 0.3429], ["O", 0.9168, 0.0616, 0.6256], ["O", 0.9207, 0.2908, 0.8755], ["O", 0.6874, 0.2609, 0.8641], ["Zr", 0.8375, 0.4572, 0.247], ["O", 0.6709, 0.5589, 0.9861], ["Zr", 0.3144, 0.1227, 0.7179], ["Zr", 0.2496, 0.0945, 0.0669], ["O", 0.9081, 0.5878, 0.1343], ["O", 0.4465, 0.4761, 0.5372], ["O", 0.2715, 0.8872, 0.3125], ["O", 0.4835, 0.8138, 0.2083], ["O", 0.66, 0.4837, 0.2401], ["O", 0.022, 0.3955, 0.2227], ["O", 0.6452, 0.1274, 0.5126], ["Zr", 0.8303, 0.144, 0.7764], ["Zr", 0.1079, 0.5543, 0.3277], ["O", 0.3304, 0.1578, 0.9065], ["O", 0.2814, 0.6554, 0.3647], ["O", 0.4755, 0.2394, 0.7237], ["Sn", 0.3349, 0.5071, 0.6888], ["O", 0.1172, 0.4488, 0.9841], ["O", 0.825, 0.3399, 0.0886], ["O", 0.5105, 0.5267, 0.7524], ["O", 0.597, 0.7803, 0.6752], ["Zr", 0.0583, 0.9482, 0.6847], ["Zr", 0.9052, 0.6672, 0.7345], ["O", 0.38, 0.1129, 0.2038], ["O", 0.1994, 0.7649, 0.0053], ["O", 0.6652, 0.4274, 0.5115], ["O", 0.7993, 0.2603, 0.33], ["O", 0.4804, 0.8884, 0.4484], ["Zr", 0.5153, 0.221, 0.9102], ["O", 0.1705, 0.9054, 0.5258], ["Zr", 0.1443, 0.2767, 0.5335], ["O", 0.9289, 0.9871, 0.3899], ["Zr", 0.8546, 0.4354, 0.5649], ["O", 0.2173, 0.9484, 0.7899], ["O", 0.7923, 0.2623, 0.6384], ["O", 0.0728, 0.7291, 0.8144], ["O", 0.5761, 0.1889, 0.0888], ["O", 0.9672, 0.2855, 0.4977], ["Zr", 0.5157, 0.9853, 0.1106], ["Zr", 0.3285, 0.2518, 0.3194], ["Zr", 0.0549, 0.6406, 0.0008], ["Zr", 0.6135, 0.5958, 0.6067], ["O", 0.6918, 0.0108, 0.7444], ["Zr", 0.9804, 0.9844, 0.0226], ["O", 0.2237, 0.2803, 0.1372], ["O", 0.9081, 0.5709, 0.9076], ["O", 0.7548, 0.5089, 0.7327], ["O", 0.9514, 0.9999, 0.8415], ["O", 0.8469, 0.0819, 0.084], ["Zr", 0.5334, 0.2808, 0.5472], ["O", 0.2345, 0.3547, 0.6837], ["Zr", 0.0171, 0.3109, 0.0519], ["O", 0.1725, 0.5996, 0.1592]]}, "run_times": ["r²SCAN and HSE06 on the channel's crystal in our DFT code (8 atoms): 8 s on 16 vCPUs (Intel Xeon).", "melt, quench and vibrations of the glass with PET-MAD, 6 runs (99 atoms): 1,696 to 2,419 s each on 4 vCPUs (AMD EPYC).", "r²SCAN relaxation of the glass in our DFT code, 6 runs (99 atoms): 115 to 508 s each on 16 vCPUs (AMD EPYC, Intel Xeon).", "levels of the glass in our DFT code, once with HSE06 and twice with dielectric-dependent PBE0, 6 runs (99 atoms): 220 to 436 s each on 16 vCPUs (AMD EPYC, Intel Xeon).", "melt and quench of the insulator on the channel with PET-MAD, 10 runs (273 atoms): 1,148 to 1,526 s each on 16 vCPUs (AMD EPYC).", "r²SCAN relaxation of the stack in our DFT code, 10 runs (369 atoms): 301 to 759 s each on 16 vCPUs (Intel Xeon)."]}